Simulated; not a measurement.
{"material": "amorphous Sn₆₂Zn₂₄Hf₁₄ oxide", "nominal_atomic_percent": {"Hf": 5.07, "O": 63.77, "Sn": 22.46, "Zn": 8.7}, "how_its_cells_were_made": "The learned potential PET-MAD-S 1.6 cooled 6 melts of about 100 atoms (starting temperature 3100 to 3600 K) at 68 to 80 K/ps, with its pressure corrected to DFT's, to 45% of their starting temperature, and then to 300 K in a few ps. VASP, in r²SCAN+rVV10 without spin, then relaxed each glass's atoms and volume at 0 K. Springs kept the hot anions from pairing. So fast a quench leaves more disorder than a real glass has, and the composition may really crystallise or unmix.", "cell": "Number 4 of 6. One cell's values scatter about the glass's.", "atoms_in_the_cell": {"Hf": 5, "O": 62, "Sn": 22, "Zn": 8}, "structure": {"method": "A learned potential's quench, last relaxed in r²SCAN+rVV10 by our DFT code.", "cubic_cell_side_angstrom": 10.677, "positions_angstrom": {"Hf": [[4.44, 1.33, 3.41], [9.74, 3.73, 1.85], [9.06, 0.68, 9.25], [2.84, 4.2, 3.0], [5.41, 9.94, 8.85]], "O": [[6.49, 8.65, 9.95], [6.46, 5.59, 2.1], [8.03, 3.55, 3.14], [2.19, 2.59, 10.51], [2.23, 2.15, 3.26], [10.51, 3.97, 10.51], [10.57, 8.43, 3.49], [7.53, 7.66, 7.53], [8.92, 9.55, 0.25], [4.4, 2.65, 8.49], [7.94, 4.54, 8.29], [5.32, 5.41, 7.39], [3.25, 0.85, 5.19], [1.72, 1.93, 7.36], [0.14, 6.07, 5.0], [7.1, 0.47, 8.29], [4.47, 8.4, 7.91], [4.37, 7.35, 2.01], [6.23, 1.44, 2.21], [0.74, 8.64, 9.24], [5.05, 0.0, 6.87], [2.62, 5.95, 3.93], [9.81, 6.67, 9.01], [8.38, 10.36, 2.9], [1.19, 10.2, 1.32], [10.55, 8.12, 6.5], [5.54, 3.37, 10.66], [3.52, 1.04, 1.43], [8.17, 5.13, 5.66], [7.7, 7.4, 4.48], [0.45, 0.86, 9.77], [3.16, 4.82, 1.22], [2.75, 3.62, 5.29], [9.39, 5.8, 2.47], [2.25, 9.39, 6.6], [0.01, 3.33, 5.51], [5.59, 0.33, 10.56], [8.24, 1.39, 0.17], [7.53, 9.92, 5.58], [2.41, 6.49, 6.81], [7.88, 6.63, 10.65], [6.74, 2.97, 6.91], [3.45, 0.24, 9.14], [6.67, 8.79, 1.9], [2.29, 6.31, 9.36], [0.63, 4.67, 7.83], [9.62, 2.36, 8.2], [2.67, 8.93, 4.01], [5.23, 7.9, 5.25], [5.68, 1.9, 4.89], [9.16, 9.61, 8.3], [10.33, 1.85, 2.24], [8.11, 3.99, 0.64], [3.22, 8.75, 0.18], [0.82, 4.41, 2.62], [1.39, 7.31, 1.56], [8.56, 1.73, 5.59], [5.14, 10.13, 3.89], [5.81, 5.41, 4.67], [0.32, 0.34, 4.8], [4.73, 3.36, 2.96], [4.79, 6.37, 10.15]], "Sn": [[1.87, 9.96, 9.96], [7.79, 5.54, 3.67], [1.49, 1.5, 1.47], [0.84, 7.11, 8.05], [6.81, 1.01, 6.33], [8.42, 8.16, 9.43], [8.81, 3.46, 6.64], [7.2, 0.01, 1.13], [0.83, 2.87, 8.94], [6.91, 9.14, 3.88], [1.49, 1.89, 5.32], [1.39, 4.91, 5.93], [3.97, 6.56, 8.26], [3.96, 9.49, 5.59], [6.61, 6.53, 6.23], [6.44, 3.48, 1.74], [0.54, 6.47, 3.13], [0.94, 9.11, 5.11], [6.08, 7.17, 0.81], [8.92, 5.06, 9.85], [4.21, 1.89, 10.35], [3.0, 6.65, 0.55]], "Zn": [[8.79, 8.83, 6.54], [2.75, 8.95, 2.1], [4.4, 6.73, 3.87], [9.3, 1.05, 3.96], [10.03, 9.43, 1.89], [6.05, 3.75, 8.62], [3.59, 1.38, 7.31], [5.56, 3.69, 5.45]]}}, "density": {"method": "The volume that VASP's r²SCAN+rVV10 gave after the learned potential's quench.", "known_error": "It was 4% from the measured density (root mean square) in 45 oxide glasses and dense films.", "g_per_cm3": 6.85}, "thermal_conductivity": {"method": "Calculated by the harmonic theory of Allen and Feldman, in r²SCAN+rVV10 without spin, by our plane-wave PAW DFT code. That relaxed the cell's atoms again at its volume, to 0.003 eV/Å, and found its force constants by perturbation theory, at 500 eV and Γ. They were interpolated to 4×4×4 wavevectors, with the long-ranged forces of the Born charges. A mode's diffusivity sums its couplings to the others by the heat flux, and we gave that sum's delta function a Gaussian's standard deviation of 1.1 meV, which is four spacings of the lower half of the modes. The modes have Bose–Einstein statistics, and the structure is frozen at every temperature. Anharmonicity, the long free paths of sound waves, any electrons' heat and a film's interfaces are left out.", "known_error": "It usually reads low, and it failed its check on films. For about 55 bulk oxide glasses at room temperature, it gave a median 0.8 of the measured value, and 0.65 to 1.1 for eight in ten. About a quarter of those were measured as diffusivities, which we multiplied by our own heat capacities. For 19 oxide and nitride films the median was 0.8 too, but that range was 0.5 to 1.6, and it predicted the changes between one laboratory's films no better than assuming none. In–Zn and In–Ga–Zn oxides read 0.45 to 0.75, and no oxide of Hf or Zr could be checked. Other temperatures are nearly unchecked, and the cold values can be much lower still, as Si₃N₄'s was at 100 K.", "cautions": ["Some of these results are doubtful; see the notes after them."], "at_300_k_w_per_m_k": 0.8, "along_x_y_and_z_at_300_k_w_per_m_k": [0.82, 0.811, 0.769], "by_temperature_w_per_m_k": {"100 K": 0.429, "150 K": 0.574, "200 K": 0.677, "250 K": 0.749, "300 K": 0.8, "400 K": 0.862, "500 K": 0.897, "600 K": 0.917}, "notes_on_the_results": {"cautions": ["In this cell, some interpolated modes away from Γ are imaginary, and are left out."]}}, "dielectric_response": {"method": "Perturbation theory in r²SCAN+rVV10 by our DFT code, on a shifted 2×2×2 mesh, with the ions' part from the harmonic modes at Γ. One soft mode can dominate that part in a cell.", "known_error": "These weren't themselves checked against measurements. In 356 oxide cells both constants were a median 2% above those of a method in VASP, whose static constant erred by about 25% against measured oxides. That one was 1.6 to 1.8 times too high for five of nine films with much La or Zr, and only 0.4 to 0.6 of the four highest measured constants, those of Nb₂O₅, SrTa₂O₆, LaLuO₃ and a bismuth borate.", "electronic_dielectric_constant": 4.27, "static_dielectric_constant": 16.5, "mean_born_charges_e": {"Hf": 4.78, "O": -2.13, "Sn": 4.1, "Zn": 2.26}}, "run_times": ["r²SCAN+rVV10 relaxation, perturbation theory with a field and Allen–Feldman sums in our DFT code (97 atoms): 559 s on 16 vCPUs (AMD EPYC)."]}